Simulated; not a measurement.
{"molecule": "Co(MeCp)2", "what": "How bis(methylcyclopentadienyl)cobalt ionises, takes up an electron and breaks into ions, in the gas", "formula": "C12H14Co", "ligands": {"MeCp": "methylcyclopentadienyl"}, "about": "Each species is calculated as one molecule in vacuum, in its lowest form found. Molecules are chosen to fill series, and some have never been made.", "series": ["The ions of M(MeCp)2, in the gas", "The ions of CoX2, in the gas", "The ions of Co(MeCp)₂₋ₙHₙ, in the gas", "Ions by the loss of MeCp from M(MeCp)2, in the gas", "Ions by the loss of X from CoX2, in the gas"], "method": {"program": "PySCF 2.15.1, with density fitting. Our own code converges most of its orbitals, by direct minimisation, moves the atoms, and does some of its sums in a faster order.", "structures": "Relaxed in ωB97X-D3(BJ) and def2-TZVP (def2-SVP on C and H past 12 atoms), with core potentials beyond Kr, and with diffuse s and p functions for an anion. Differences of its forces gave the harmonic vibrations. Hirshfeld's charges and spins rest on spherical, spin-restricted Hartree–Fock atoms in their ground configurations, with fractional fillings.", "search": "A neutral's shapes, conformers and spins were searched with the learned potential OrbMol-v2, and then with DFT. Each ion was relaxed in its likely spins, first in def2-SVP, from the neutral's structure, from forms that the potential proposed and, with up to 8 atoms, from stretched and bent ones. It's the lowest form that any start reached, even if its bonds changed. Other isomers weren't searched for, and may lie lower.", "energies": "Differences of single points on those structures, with all electrons and scalar relativity (X2C), in x2c-TZVPPall with diffuse s, p and d functions (on H, x2c-TZVPall with a diffuse s). Each electronic state is the lowest found in ωB97X-D3(BJ), and the other methods start from it. Open shells are unrestricted, and so is a singlet where that was found to lower it. The main method is ωB97M-V, whose VV10 term is added after convergence, and B2GP-PLYP is a double hybrid. Each species has the spin that is lowest in ωB97M-V, unless all three other functionals put another lower. PBE0, and r²SCAN more so, tend to spread a hole or an extra electron too widely, which makes such ions too stable. An anion counts only if it holds its electron, in ωB97M-V and at its own structure, since the energy of one that doesn't depends on the basis.", "shared_terms": "Every method's value includes the same spin–orbit shift, from two-component X2C with Boettger's screening, in a split-valence basis, with 30% exact and 70% non-collinear Slater exchange, whose spin part is scaled where a transition metal's spin would otherwise change. In tests that scaling itself lowered a state by up to 0.14 eV (2% of an ionisation energy), and which states had it isn't recorded. The shift can also miss much of a degenerate level's lowering, which matters most in small radicals of heavy metals. Adiabatic values and thresholds are for 0 K, with the same unscaled zero-point energies. Vertical ones have none. An affinity is positive where the anion lies below the neutral.", "neutrals_whose_search_was_refined_in_PBE0-D3(BJ)_in_dft": ["Co(MeCp)2", "Co(MeCp)", "MeCp"]}, "checks_against_measurements": ["On 24 measured vertical ionisation energies of transition metals' compounds (d⁰ and d¹⁰ halides and oxides, metallocenes and two carbonyls), ωB97M-V is off by a mean of 0.22 eV (2.3%), which passes the limit of 5% that was set beforehand, as do its trends. Its mean signed error is -0.7%, and its largest is 0.64 eV. Its differences between related molecules are 32% off, and 27 of the 30 that are clearly not zero have the right sign. The other methods' mean errors are PBE0-D3(BJ) 3.5% on 24, r²SCAN-D4 4.2% on 24, B2GP-PLYP-D3(BJ) 4.2% on 24, CCSD(T) 1.6% on 16.", "On 23 measured adiabatic ionisation energies of transition metals' compounds (small oxides, carbonyls, Cp compounds and three monofluorides), ωB97M-V is off by a mean of 0.22 eV (2.9%), which passes the limit of 5% that was set beforehand, as do its trends. Its mean signed error is -1.8%, and its largest is 0.68 eV. Its differences between related molecules are 16% off, and 37 of the 38 that are clearly not zero have the right sign. The other methods' mean errors are PBE0-D3(BJ) 2.4% on 23, r²SCAN-D4 2.7% on 23, B2GP-PLYP-D3(BJ) 7.1% on 23, CCSD(T) 1.7% on 14.", "On 36 measured adiabatic electron affinities of transition metals' compounds (mostly oxides and carbonyls, with only two halides), ωB97M-V is off by a mean of 0.20 eV (9.8%), which passes the limit of 12% that was set beforehand, as do its trends. It had no case like this one, so this counts as unchecked.", "On 14 measured vertical detachment energies (two thirds of them of metal halides' closed-shell anions), ωB97M-V is off by a mean of 0.13 eV (2.7%), but that is too few to judge. It gave no value for 1 more. Its mean signed error is -2.0%, and its largest is 0.22 eV. Its differences between related molecules are 17% off, and 5 of the 5 that are clearly not zero have the right sign. The other methods' mean errors are PBE0-D3(BJ) 11.1% on 14, r²SCAN-D4 15.0% on 14, B2GP-PLYP-D3(BJ) 5.4% on 14, CCSD(T) 1.2% on 14.", "On 16 measured thresholds of dissociative ionisation (of halomethanes, three hydrides and three carbonyls), ωB97M-V is off by a mean of 0.25 eV (2.1%), which passes the limit of 3% that was set beforehand, as do its trends. It had no case like this one, so this counts as unchecked.", "Vertical affinities and the other thresholds have no check of their own."], "check_of_the_search": "120 of these molecules, of up to 25 atoms, were drawn at random and calculated again from other starts, with twice the search. Of 63 main-group ones, 59 kept their ionisation energies and adiabatic affinity within 0.05 eV (about 0.5% of an ionisation energy), and in 1 a value changed by over 0.2 eV or only one search found the ion. Of 57 with a transition metal, 54 kept their ionisation energies and adiabatic affinity within 0.05 eV (about 0.5% of an ionisation energy), and in none a value changed by over 0.2 eV or only one search found the ion.", "check_in_a_second_code": "Psi4 1.11 repeated ωB97M-V's single points for 56 small molecules drawn at random, from its own first guess and with no search for the electronic state. Of 99 adiabatic ionisation energies and affinities, 88 agree within 0.02 eV (about 0.2% of an ionisation energy, or 1% of an affinity), and 9 differ by over 0.1 eV. In 8 of those Psi4's total energies are the higher, as they would be if it stopped in a higher state. The median difference is 0.3 meV. ", "doubts": ["Some of these results are doubtful; see the notes after them."], "ionisation": {"vertical_ionisation_energy": {"eV": {"ωB97M-V": 5.52, "PBE0-D3(BJ)": 5.45, "r²SCAN-D4": 5.22, "B2GP-PLYP-D3(BJ)": 4.45}, "agreement": "They agree on its sign, and span 1.07 eV (19% of ωB97M-V's).", "of_which_eV": {"spin–orbit": 0.0}}, "adiabatic_ionisation_energy": {"eV": {"ωB97M-V": 5.34, "PBE0-D3(BJ)": 5.25, "r²SCAN-D4": 5.02, "B2GP-PLYP-D3(BJ)": 4.14}, "agreement": "They agree on its sign, and span 1.20 eV (22% of ωB97M-V's).", "of_which_eV": {"zero-point": 0.12, "spin–orbit": 0.0}}, "the_ion's_relaxation_from_the_neutral's_structure_in_ωB97M-V_eV": -0.31, "the_orbital_that_is_emptied_in_ωB97M-V": {"percent_on": {"Co 3d": 54, "C 2p": 45}, "rms_radius_Å": 1.7, "without_that_electron_it_is_a": "singlet"}}, "attachment": {"vertical_electron_affinity": {"eV": {"ωB97M-V": 0.19, "PBE0-D3(BJ)": 0.23, "r²SCAN-D4": 0.12, "B2GP-PLYP-D3(BJ)": 0.39}, "agreement": "They agree on its sign, and span 0.27 eV (142% of ωB97M-V's).", "of_which_eV": {"spin–orbit": 0.0}}, "adiabatic_electron_affinity": {"eV": {"ωB97M-V": 0.75, "PBE0-D3(BJ)": 0.67, "r²SCAN-D4": 0.44, "B2GP-PLYP-D3(BJ)": 0.73}, "agreement": "They agree on its sign, and span 0.31 eV (41% of ωB97M-V's).", "of_which_eV": {"zero-point": 0.14, "spin–orbit": 0.0}}, "anion's_vertical_detachment_energy": {"eV": {"ωB97M-V": 0.85, "PBE0-D3(BJ)": 0.81, "r²SCAN-D4": 1.03, "B2GP-PLYP-D3(BJ)": 1.33}, "agreement": "They agree on its sign, and span 0.52 eV (61% of ωB97M-V's).", "of_which_eV": {"spin–orbit": 0.0}}, "the_ion's_relaxation_from_the_neutral's_structure_in_ωB97M-V_eV": -0.42, "the_extra_electron's_orbital_in_the_relaxed_anion_in_ωB97M-V": {"percent_on": {"Co 3d": 89, "C 2p": 9}, "rms_radius_Å": 1.1, "without_that_electron_it_is_a": "quartet"}}, "breaking": {"a_threshold_is": "The least energy that an electron has to bring, for two parts at rest in their lowest forms. An ion can appear later than that, since no barrier or rate of breaking is calculated, and attachment happens only at the molecule's resonances, which aren't calculated either. A negative threshold means that the step gives out energy. To break a bond into neutrals or an ion pair, an electron usually has to excite the molecule first, which can take several eV more than the energy given. Only the breaks that are listed were calculated, and another, such as one within a ligand or the loss of H2 or HX, may need less.", "breaks": [{"parts": [{"species": "Co(MeCp)", "name": "(methylcyclopentadienyl)cobalt", "spins": {"Co(MeCp)": "triplet", "Co(MeCp)⁺": "quartet", "Co(MeCp)⁻": "quartet"}, "in_ωB97M-V_eV": {"adiabatic ionisation energy": 6.55, "adiabatic electron affinity": 0.64}}, {"species": "MeCp", "name": "methylcyclopentadienyl radical", "spins": {"MeCp": "doublet", "MeCp⁺": "triplet", "MeCp⁻": "singlet"}, "in_ωB97M-V_eV": {"adiabatic ionisation energy": 8.0, "adiabatic electron affinity": 1.6}}], "thresholds": [{"bond dissociation energy at 0 K": "Co(MeCp)2 → Co(MeCp) + MeCp", "eV": {"ωB97M-V": 3.6, "PBE0-D3(BJ)": 3.59, "r²SCAN-D4": 4.05, "B2GP-PLYP-D3(BJ)": 3.81}, "agreement": "They agree on its sign, and span 0.46 eV (13% of ωB97M-V's).", "of_which_eV": {"zero-point": -0.15, "spin–orbit": 0.0}}, {"dissociative ionisation": "e⁻ + Co(MeCp)2 → Co(MeCp)⁺ + MeCp + 2 e⁻", "eV": {"ωB97M-V": 10.15, "PBE0-D3(BJ)": 10.02, "r²SCAN-D4": 10.55, "B2GP-PLYP-D3(BJ)": 10.69}, "agreement": "They agree on its sign, and span 0.67 eV (7% of ωB97M-V's).", "of_which_eV": {"zero-point": -0.13, "spin–orbit": 0.0}, "dissociation_energy_of_Co(MeCp)2⁺_into_these_in_ωB97M-V_eV": 4.81}, {"dissociative ionisation": "e⁻ + Co(MeCp)2 → Co(MeCp) + MeCp⁺ + 2 e⁻", "eV": {"ωB97M-V": 11.6, "PBE0-D3(BJ)": 11.49, "r²SCAN-D4": 11.89, "B2GP-PLYP-D3(BJ)": 11.69}, "agreement": "They agree on its sign, and span 0.40 eV (3% of ωB97M-V's).", "of_which_eV": {"zero-point": -0.12, "spin–orbit": 0.0}, "dissociation_energy_of_Co(MeCp)2⁺_into_these_in_ωB97M-V_eV": 6.26}, {"dissociative attachment": "e⁻ + Co(MeCp)2 → Co(MeCp)⁻ + MeCp", "eV": {"ωB97M-V": 2.96, "PBE0-D3(BJ)": 2.8, "r²SCAN-D4": 3.07, "B2GP-PLYP-D3(BJ)": 3.04}, "agreement": "They agree on its sign, and span 0.27 eV (9% of ωB97M-V's).", "of_which_eV": {"zero-point": -0.19, "spin–orbit": 0.0}, "dissociation_energy_of_Co(MeCp)2⁻_into_these_in_ωB97M-V_eV": 3.71}, {"dissociative attachment": "e⁻ + Co(MeCp)2 → Co(MeCp) + MeCp⁻", "eV": {"ωB97M-V": 2.0, "PBE0-D3(BJ)": 2.04, "r²SCAN-D4": 2.55, "B2GP-PLYP-D3(BJ)": 2.16}, "agreement": "They agree on its sign, and span 0.55 eV (27% of ωB97M-V's).", "of_which_eV": {"zero-point": -0.17, "spin–orbit": 0.0}, "dissociation_energy_of_Co(MeCp)2⁻_into_these_in_ωB97M-V_eV": 2.75}, {"ion pair": "e⁻ + Co(MeCp)2 → Co(MeCp)⁺ + MeCp⁻ + e⁻", "eV": {"ωB97M-V": 8.55, "PBE0-D3(BJ)": 8.48, "r²SCAN-D4": 9.05, "B2GP-PLYP-D3(BJ)": 9.03}, "agreement": "They agree on its sign, and span 0.57 eV (7% of ωB97M-V's).", "of_which_eV": {"zero-point": -0.15, "spin–orbit": 0.0}}]}], "notes": ["In ωB97M-V the lowest dissociative ionisation here is e⁻ + Co(MeCp)2 → Co(MeCp)⁺ + MeCp + 2 e⁻, at 10.15 eV. It's the lowest in the other methods too.", "In ωB97M-V the lowest dissociative attachment here is e⁻ + Co(MeCp)2 → Co(MeCp) + MeCp⁻, at 2.00 eV. It's the lowest in the other methods too."]}, "structures": [{"species": "Co(MeCp)2", "spin": "doublet", "⟨S²⟩_in_ωB97M-V": 0.77, "spins_relaxed": ["doublet", "quartet"], "electronic_energies_of_other_low_spins_over_this_one_eV": {"quartet": {"ωB97M-V": 0.2, "PBE0-D3(BJ)": 0.23, "r²SCAN-D4": 0.68, "B2GP-PLYP-D3(BJ)": 0.69}}, "in_ωB97X-D3(BJ)": {"parts": [{"part": "Co", "count": 1, "Hirshfeld_charge_e": 0.11, "Hirshfeld_spin": 0.85}, {"part": "MeCp", "count": 2, "distances_Å": {"Co–C": [2.081, 2.096, 2.103, 2.135, 2.138]}, "Hirshfeld_charge_e": -0.06, "Hirshfeld_spin": 0.07}], "angles_degrees": {"MeCp–Co–MeCp": [179]}, "zero_point_energy_eV": 6.113, "atoms_Å": "Co 0.000 0.000 0.000; C -1.754 0.355 -1.170; C -1.011 -0.774 -1.646; C -0.474 -0.949 -3.038; C -1.016 -1.775 -0.616; C -1.634 -1.217 0.522; C -2.085 0.110 0.181; H -1.939 1.273 -1.728; H -1.241 -1.392 -3.695; H 0.401 -1.615 -3.047; H -0.176 0.016 -3.473; H -0.545 -2.755 -0.684; H -1.749 -1.695 1.494; H -2.602 0.795 0.853; C 2.003 -0.444 0.600; C 1.965 0.437 -0.530; C 2.619 0.190 -1.859; C 1.338 1.661 -0.118; C 0.878 1.483 1.204; C 1.286 0.173 1.648; H 2.429 -1.447 0.607; H 2.619 -0.881 -2.110; H 2.102 0.731 -2.665; H 3.667 0.531 -1.843; H 1.173 2.533 -0.751; H 0.309 2.203 1.792; H 1.079 -0.256 2.628"}}, {"species": "Co(MeCp)2⁺", "spin": "singlet", "spins_relaxed": ["singlet", "triplet", "quintet"], "starts_relaxed": {"by the learned potential": 48, "by DFT": 7}, "in_ωB97X-D3(BJ)": {"parts": [{"part": "Co", "count": 1, "Hirshfeld_charge_e": 0.18}, {"part": "MeCp", "count": 2, "distances_Å": {"Co–C": [2.025, 2.027, 2.027, 2.029, 2.045]}, "Hirshfeld_charge_e": 0.41}], "angles_degrees": {"MeCp–Co–MeCp": [180]}, "zero_point_energy_eV": 6.237, "atoms_Å": "Co 0.000 0.000 0.000; C -1.333 -1.353 0.708; C -2.015 -0.160 0.310; C -2.890 0.696 1.172; C -1.717 0.050 -1.076; C -0.875 -1.009 -1.527; C -0.633 -1.877 -0.421; H -1.322 -1.768 1.716; H -3.938 0.375 1.060; H -2.831 1.754 0.879; H -2.623 0.600 2.233; H -2.051 0.899 -1.672; H -0.453 -1.112 -2.527; H 0.004 -2.761 -0.427; C 0.650 1.884 0.370; C 0.853 1.063 1.525; C 0.310 1.308 2.899; C 1.688 -0.028 1.121; C 2.008 0.129 -0.261; C 1.361 1.311 -0.728; H 0.024 2.776 0.332; H -0.609 1.908 2.865; H 0.106 0.364 3.424; H 1.053 1.867 3.490; H 1.996 -0.858 1.758; H 2.600 -0.559 -0.865; H 1.372 1.687 -1.750"}}, {"species": "Co(MeCp)2⁻", "spin": "triplet", "⟨S²⟩_in_ωB97M-V": 2.04, "spins_relaxed": ["singlet", "triplet"], "starts_relaxed": {"by the learned potential": 28, "by DFT": 4}, "in_ωB97X-D3(BJ)": {"parts": [{"part": "Co", "count": 1, "Hirshfeld_charge_e": 0.09, "Hirshfeld_spin": 1.77}, {"part": "MeCp", "count": 2, "distances_Å": {"Co–C": [2.224, 2.234, 2.252, 2.273, 2.285]}, "Hirshfeld_charge_e": -0.54, "Hirshfeld_spin": 0.11}], "angles_degrees": {"MeCp–Co–MeCp": [177]}, "zero_point_energy_eV": 5.974, "atoms_Å": "Co 0.000 0.000 0.000; C 0.719 2.089 -0.333; C 1.767 1.325 0.262; C 2.401 1.575 1.604; C 2.130 0.302 -0.664; C 1.308 0.433 -1.823; C 0.433 1.536 -1.618; H 0.223 2.949 0.124; H 3.258 2.274 1.542; H 2.771 0.634 2.045; H 1.671 2.003 2.310; H 2.899 -0.456 -0.501; H 1.330 -0.215 -2.702; H -0.327 1.893 -2.316; C -0.692 -0.866 1.960; C -0.256 -1.916 1.098; C 0.885 -2.862 1.355; C -1.126 -1.929 -0.034; C -2.090 -0.888 0.128; C -1.821 -0.232 1.361; H -0.226 -0.592 2.909; H 1.673 -2.374 1.953; H 0.566 -3.771 1.901; H 1.348 -3.187 0.408; H -1.059 -2.621 -0.877; H -2.886 -0.635 -0.576; H -2.369 0.620 1.768"}}], "notes_on_the_results": {"doubts": ["The double hybrid lies 0.88 eV outside the other functionals' range for the adiabatic ionisation energy (and over 0.6 eV for the vertical ionisation energy). Either side may be wrong, as where one determinant describes a species badly.", "The methods disagree on the spin of MeCp⁺: the singlet is lower in ωB97M-V, by up to 0.04 eV. The relaxed MeCp⁺ is taken as the triplet in every method."]}, "run_times": ["ωB97X-D3(BJ) relaxations of a neutral species, with its vibrations, and its single points in four functionals and with spin–orbit coupling, and its ions at that structure, its Hartree–Fock orbitals and its dipole in small fields, in PySCF (27 atoms): 4,053 s on 16 vCPUs (Intel Xeon).", "search over the ions' shapes, conformers and spins, with the learned potential OrbMol-v2, 3 runs (13 to 27 atoms): 52 to 412 s each on 4 vCPUs (AMD EPYC).", "ωB97X-D3(BJ) relaxations of a cation, with its vibrations, and its single points in four functionals and with spin–orbit coupling, in PySCF (27 atoms): 2,777 s on 16 vCPUs (AMD EPYC).", "ωB97X-D3(BJ) relaxations of an anion, with its vibrations, and its single points in four functionals and with spin–orbit coupling, in PySCF (27 atoms): 5,932 s on 16 vCPUs (AMD EPYC).", "ωB97X-D3(BJ) relaxations of a neutral species, with its vibrations, and its single points in four functionals and with spin–orbit coupling, and its ions at that structure, its Hartree–Fock orbitals and its dipole in small fields, in PySCF (14 atoms): 2,059 s on 8 vCPUs (AMD EPYC).", "ωB97X-D3(BJ) relaxations of a cation, with its vibrations, and its single points in four functionals and with spin–orbit coupling, in PySCF (14 atoms): 1,061 s on 8 vCPUs (AMD EPYC).", "ωB97X-D3(BJ) relaxations of an anion, with its vibrations, and its single points in four functionals and with spin–orbit coupling, in PySCF (14 atoms): 1,687 s on 8 vCPUs (Intel Xeon).", "ωB97X-D3(BJ) relaxations of a neutral species, with its vibrations, and its single points in four functionals and with spin–orbit coupling, and its ions at that structure, its Hartree–Fock orbitals and its dipole in small fields, in PySCF (13 atoms): 669 s on 4 vCPUs (AMD EPYC).", "ωB97X-D3(BJ) relaxations of a cation, with its vibrations, and its single points in four functionals and with spin–orbit coupling, in PySCF (13 atoms): 481 s on 4 vCPUs (AMD EPYC).", "ωB97X-D3(BJ) relaxations of an anion, with its vibrations, and its single points in four functionals and with spin–orbit coupling, in PySCF (13 atoms): 534 s on 4 vCPUs (AMD EPYC)."]}